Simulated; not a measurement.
{"formula": "MgMoTeO6", "space_group": "P2_12_12", "property": "point defect", "of": {"defect": "F on O's site", "site": ["O", "4c", 0.2233, 0.671, 0.1065]}, "method": {"name": "r²SCAN+rVV10 supercell at one k-point, searched from several starting structures in PBEsol, corrected for its size, and set against HSE06's band edges", "program": "VASP 6.6.1, with our DFT code for the band edges and the permittivity, and pydefect 0.10.1 for the correction", "known_error": "Twenty donors' levels were 0.15 eV from measured ones on average, but the seven deeper than 0.1 eV were 0.4 off and the worst 1.4; formation energies were 0.5 eV off for Schottky and Frenkel pairs, nearly all in halides, and a like calculation of neutral oxygen vacancies was 0.8 eV off."}, "notes": ["Charges from +1 to −1 were calculated, in a supercell of 72 atoms whose images lie 10.3 Å apart. There, at one mean-value k-point, away from Γ, VASP relaxed 14 defect structures with PBEsol, and then, with r²SCAN+rVV10, the best at each charge that the defect held. A relaxation stops, often at its first step in the second functional, once it is predicted to gain under 4 meV more in the first or 8 meV in the second, and that gain is counted. One that runs out of steps may have up to 50 meV left. The size correction (after Kumagai and Oba) uses a static permittivity of 6 to 21 by axis. Of three sites it is on the one that is lowest at a charge of +1, by 0.29 and 0.65 eV in PBEsol. Its other charges were started only there, and on another site its levels may differ.", "The remaining notes are on the crystal's structure and ground state.", "In a wide-gap oxide of Ti, V, Nb, Ta, Mo or W, the gap in r²SCAN+rVV10 is typically 0 to 15% below the measured edge of absorption, by our tests."], "caution": "Some of these results are doubtful; see the notes after them.", "values": {"host_band_gap_eV": 4.19, "stable_charges": [1, 0, -1], "transition_levels": [{"charges": "+1/0", "above_valence_band_eV": 3.27, "below_conduction_band_eV": 0.92}, {"charges": "0/-1", "above_valence_band_eV": 3.49, "below_conduction_band_eV": 0.7}], "formation_energy_with_fermi_level_at_valence_band_top_eV": {"+1": -1.68, "0": 1.59, "-1": 5.08}, "formation_energy_with_fermi_level_in_mid_gap_eV": 0.41, "growth_for_these_energies": {"favours_the_defect": "most", "chemical_potentials_from_elements_at_0_K_eV": {"F": -3.27, "O": -1.68}, "in_equilibrium_with": ["the phases into which the crystal would decompose, in its place", "elemental Te", "solid MoTe₂O₇ from the Materials Project", "solid TeO₂ from the Materials Project", "solid MgMoO₄ (structure by analogy)", "solid MgF₂ from the Materials Project"]}, "unpaired_electrons": {"+1": 0, "0": 1, "-1": 0}, "capture_of_a_carrier": {"charge_before": 0, "captures": "hole", "zero_phonon_line_eV": 3.27, "relaxation_energy_eV": 1.12, "mean_phonon_energy_meV": 49, "huang_rhys_factor": 22.7, "classical_barrier_to_nonradiative_capture_eV": 1.03, "emission_peak_if_radiative_eV": 2.15, "emission_width_at_300_K_eV": 0.64}}, "structure": {"cell": {"a": 5.02, "b": 5.255, "c": 8.816}, "sites": [["Mg", "2a", 0, 0, 0.0317], ["Mo", "2b", 0, 0.5, 0.6889], ["Te", "2b", 0, 0.5, 0.2465], ["O", "4c", 0.1492, 0.2831, 0.5721], ["O", "4c", 0.2233, 0.671, 0.1065], ["O", "4c", 0.2346, 0.1733, 0.2068]], "relaxed_in": "r²SCAN+rVV10", "starting_structure": "a measured one from the Crystallography Open Database"}, "ground_state": {"method": "r²SCAN+rVV10", "program": "our DFT code", "energy_above_hull_meV_per_atom": 11, "magnetic_order": "none"}, "notes_on_the_results": {"notes": ["Aligned by the mean electrostatic potential, HSE06's valence-band top lies 0.55 eV below r²SCAN+rVV10's, and its conduction-band bottom 0.33 eV above r²SCAN+rVV10's, whose gap is 3.31 eV with the supercell's settings. These values leave out spin–orbit coupling, which narrows the ground state's gap by 0.03 eV. Unless it is said below, a deep level stays put while those edges move, so its depth changes by that edge's shift.", "At a charge of +1, it has 2 Mg at 2.09 to 2.22 Å and 1 Te at 2.23 Å, where O had 1 Te at 1.89 Å and 2 Mg at 2.05 to 2.16 Å. At a charge of 0, with one unpaired electron and 53% of the atoms' spin on one Te, it has 2 Mg at 1.97 to 2.05 Å, where O had 1 Te at 1.89 Å and 2 Mg at 2.05 to 2.16 Å (of which 1 Te is now 2.62 Å away), and lies 0.4 Å off the site. At a charge of −1, it has 2 Mg at 1.98 to 2.10 Å, 1 Mo at 2.33 Å and 1 O at 2.42 Å, where O had 1 Te at 1.89 Å and 2 Mg at 2.05 to 2.16 Å (of which 1 Te is now 2.87 Å away), and lies 1.0 Å off the site.", "These energies put the crystal 11 meV per atom above its competing phases of other formulas, which is within the functional's error, so it is taken as level with them, which narrows the chemical potentials' range or fixes them.", "At a charge of 0 the defect can capture a hole from the valence-band top, which frees 3.27 eV. The atoms then move, by 3.9 amu^½ Å in mass-weighted distance, and give 1.12 eV to phonons, so the emission peaks at 2.15 eV. Of that relaxation, 0.30 eV is the correction for the cell's size, mostly for the ions' polarisation beyond it. The motion and its forces are only those within the cell. By the forces that set off that motion, the phonons' mean energy is 49 meV, and so the Huang–Rhys factor is 23. That makes the band 0.55 eV wide at half its height in the cold, and 0.64 eV at 300 K. The two states' parabolas cross 1.0 eV up, which is the classical barrier to capture without light. Any error in HSE06's gap passes into these energies. Stiff modes rule the phonons' mean energy, so the Huang–Rhys factor is a lower bound. The hole is taken from its band's edge, though by this method it first traps itself in this crystal, by 0.55 eV, which would lower the zero-phonon line by as much. In our tests in GaN, this method's emission peaks were 0.15 to 0.9 eV too low.", "F₂ and O₂ are taken as no richer than at 1000 K and 1 bar, and all else is at 0 K. With the Fermi level less than 1.68 eV above the valence-band top its energy is below zero, so it would form until it had pushed the Fermi level back.", "By this method, the last electron at a charge of −1 is bound hardly more deeply, if at all, than one that traps itself in the perfect crystal, which gains 0.62 eV with its self-interaction avoided. So it may belong or pass to the host, and that charge may not be stable. The charge 0 is stable by only 0.11 eV, which is within this method's error, so it may not be stable at all. Only the nearest neighbours are listed, so longer bonds may be left out. In such a compound of Mo, HSE06's gap may be too wide as well as too narrow, and the levels' depths err with it. The edges' error also passes into the formation energies of charged states, and of those with a shallow or localised carrier."]}, "run_times": {"this_property": ["Our DFT code, r²SCAN single point, 2 runs (18 atoms): 19 s (48 k-points) and 27 s (150 k-points) on 4 vCPUs (AMD EPYC).", "Our DFT code, r²SCAN single point with band energies (18 atoms, 48 k-points, bands at 72 k-points): 12 s on 16 vCPUs (AMD EPYC).", "Our DFT code, r²SCAN single point with band energies, 3 runs (18 atoms): from 19 s (48 k-points, bands at 27 k-points) to 22 s (72 k-points, bands at 4 k-points) on 4 vCPUs (AMD EPYC), summing to 63 s.", "Our DFT code, HSE06 single point with band energies (18 atoms, 24 k-points, bands at 6 k-points): 81 s on 16 vCPUs (AMD EPYC).", "Our DFT code, r²SCAN DFPT Γ-point phonons, permittivity and Born charges with their ground state (18 atoms, 48 k-points, further k-points of its own for the field's response): 58 s on 16 vCPUs (AMD EPYC).", "pydefect, finite-size charge corrections, 15 runs: 2 to 3 s each on 4 vCPUs (AMD EPYC), summing to 31 s.", "Its runs, timed or not, include those on the perfect crystal, and any on an element, but not those behind its hull of competing phases."]}}